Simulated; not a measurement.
{"formula": "ZnSe", "space_group": "F-43m", "property": "an insulator's onset of absorption, refractive index and limiting solar efficiency", "method": {"name": "an absorption spectrum, starting from the crystal as relaxed in r²SCAN", "program": "dft", "settings": {"gap": "G0W0", "wavelength": 589, "thickness": 500}, "run_in": "r²SCAN", "by_quantity": ["optical gap: r²SCAN with independent particles and G₀W₀'s gap, where absorption reaches 1 per μm", "band gap: G₀W₀ from r²SCAN", "birefringence: r²SCAN with independent particles and G₀W₀'s gap, at 589 nm; in size", "birefringence: r²SCAN with independent particles and G₀W₀'s gap, at long wavelengths; in size", "electronic permittivity: r²SCAN with independent particles and G₀W₀'s gap", "refractive index: r²SCAN with independent particles and G₀W₀'s gap, at 589 nm", "refractive index: r²SCAN with independent particles and G₀W₀'s gap, at long wavelengths"], "in_general": "Direct transitions are summed as independent particles, usually on r²SCAN's bands, and all are moved by one shift, to the chosen method's least direct gap. Excitons, local fields, phonons and spin–orbit coupling are left out. Abbe numbers are typically a quarter too high, and absorption near the edge is often only half the measured. The DFT code gives the shifted dielectric function and the gap's transitions, from few k-points, since it interpolates by k·p theory. Our own scripts work out the absorption, indices, Kane energy and a film's limiting efficiency under NREL's ASTM G173 spectrum.", "caveats": ["A shift to G₀W₀'s gap, with no excitons to draw the absorption back down, tends to make the index and its dispersion too low, most where the gap is wide."]}, "notes": ["A shift to G₀W₀'s gap, with no excitons to draw the absorption back down, tends to make the index and its dispersion too low, most where the gap is wide. Our tests of the index and the Abbe number were with HSE06's gap."], "structure": {"cell": {"a": 5.666}, "sites": [["Zn", "4a", 0, 0, 0], ["Se", "4c", 0.25, 0.25, 0.25]], "relaxed_in": "r²SCAN", "starting_structure": "a measured one from the Crystallography Open Database"}, "values": {"photon_energy_at_which_absorption_reaches_1_per_μm_in_eV": 2.78, "height_of_the_onset_of_absorption_above_the_band_gap_in_eV": 0.02, "Kane_energy_of_the_transition_across_the_least_direct_gap_in_eV": 13.09, "spread_of_the_onset_of_absorption_between_polarisations_in_eV": 0, "absorption_coefficient_at_589_nm_in_per_μm": 0, "limiting_solar_efficiency_of_a_film_500_nm_thick_in_%": 7.2, "refractive_index_at_589_nm": 2.54, "refractive_index_at_589_nm_if_that_lies_below_the_direct_gap": 2.54, "long-wave_refractive_index_by_independent_particles": 2.41, "electronic_permittivity_by_independent_particles": 5.8, "birefringence_at_589_nm": 0, "birefringence_at_589_nm_if_that_lies_below_the_direct_gap": 0, "long-wave_birefringence_by_independent_particles": 0, "Abbe_number": 12.3, "band_gap_by_G₀W₀_to_which_the_spectrum_is_moved_in_eV": 2.76}, "notes_on_the_results": {"notes": ["Optical spectrum by independent particles, in the DFT code with r²SCAN, without excitons, local fields, phonons or spin–orbit coupling. Every transition is moved up by 0.90 eV, which makes the least direct gap the same as in G₀W₀ from r²SCAN, 2.76 eV. That is also its band gap.", "The transition across r²SCAN's least direct gap, at Γ, is allowed: its Kane energy 2|p|²/m is 13.09 eV, as a mean over polarisations. That is summed over the 3 transitions within about 0.03 eV of the lowest.", "Averaged over polarisations, absorption reaches 1 per μm (10⁴ cm⁻¹) at 2.78 eV, which is 0.02 eV above the band gap of 2.76 eV, and 10 per μm at 3.92 eV. At 589 nm (2.10 eV) there is none.", "Up to 10 eV, the mean ε₂ has peaks of 7.1 at 5.0 eV, 20 at 6.7 eV and 9.0 at 8.3 eV.", "With the ions held, the mean permittivity is 5.80 in the static limit, for a long-wave index of 2.41. At 589 nm the refractive index is 2.54. The index rises by 0.1254 from 656 to 486 nm, for an Abbe number of 12.3.", "Sunlight (AM1.5G) offers 3.4 mA/cm² above the band gap of 2.76 eV, of which a film 500 nm thick on a mirror, with no reflection at its front, absorbs 3.2. With only the radiative loss of a perfect absorber with that gap, the film's efficiency would be 7.2%."]}, "run_times": {"this_calculation": ["G₀W₀@r²SCAN quasiparticle energies with their ground state, 6 runs (2 atoms): from 2 s (2×2×2 k-mesh, 117 bands, 100 eV screening cutoff) to 1.9 min (2×2×2 k-mesh, 1,536 bands, 600 eV screening cutoff) on 4 vCPUs (Intel Xeon), summing to 2.9 min.", "r²SCAN single point with band energies (2 atoms, 6×6×6 k-mesh, bands at 4 k-points): 1 s on 4 vCPUs (Intel Xeon).", "r²SCAN single point with independent-particle optics, 2 runs (2 atoms, 7×7×7 k-mesh): 2 s (1 k-point for the optics, 5 empty bands) and 5 s (10 empty bands) on 4 vCPUs (Intel Xeon).", "Together these used 12 vCPU-minutes."]}}